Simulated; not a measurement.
{"formula": "CeIr3B2", "space_group": "P6/mmm", "property": "a calculation that gave no result", "of": {"calculation": "magnetocrystalline anisotropy", "settings": {"functional": "r2SCAN", "self-consistent": false}}, "method": {"name": "magnetocrystalline anisotropy, for the crystal as relaxed in r²SCAN", "program": "dft"}, "notes": ["The remaining notes are on the crystal's structure and ground state.", "r²SCAN leaves the 4f electron of trivalent Ce at the Fermi level, which can make an insulator a metal. A partly filled 4f shell has several states in r²SCAN, and a calculation can end in one that is up to 0.1 eV per atom above the lowest.", "r²SCAN can give a metal moments that are too large, or that the real one lacks, and can choose the wrong order."], "caution": "The crystal's structure or ground state is in some doubt; see the notes after the results.", "structure": {"cell": {"a": 5.559, "c": 3.047}, "sites": [["Ce", "1a", 0, 0, 0], ["Ir", "3g", 0.5, 0, 0.5], ["B", "2c", "1/3", "2/3", 0]], "relaxed_in": "r²SCAN", "starting_structure": "a measured one from the Crystallography Open Database"}, "ground_state": {"method": "r²SCAN", "program": "dft", "energy_above_hull_meV_per_atom": 5, "magnetic_order": "ferromagnetic", "kind_of_order_is_decided_in_this_method": false}, "notes_on_the_results": {"notes": ["The anisotropy is not settled, since the spins' response to spin–orbit coupling could not be solved.", "The remaining notes are on the crystal's structure and ground state.", "The magnetic order is undecided, since the lowest states are too close to rank with confidence."]}, "run_times": {"this_calculation": ["r²SCAN single point with force-theorem magnetic anisotropy, stopped by an error (6 atoms, 588 k-points, spin-polarised): 22 s on 16 vCPUs (AMD EPYC)."]}}